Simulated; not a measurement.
{"step": "Ru(PhEt)(chd)* → Ru(cyclo[CH2CHCHCHCHCH])(PhEt)* + H*", "covered_by": "NH*, 12 in the cell, or 7.5 a nm²", "abbreviations": {"PhEt": "ethylbenzene, C8H10", "chd": "1,3-cyclohexadiene, C6H8"}, "face": "Ru(0001)", "about": "Part of a network of reactions for the thermal atomic layer deposition of Ru on itself. The slab was cut from the crystal at rev-vdW-DF2's lattice (a = 2.711, c = 4.276 Å), and is 6.4 Å thick, with its lowest 50% of atoms held. In rev-vdW-DF2's tests of this slab with Cl, CO and an adatom, a finer k-mesh than the energies' moved an energy of adsorption by up to 0.01 eV (0.5%), a wider cell (where the site was the same) by 0.01 eV (0.6%), and more held layers by 0.07 eV (3.3%), where the percentages are of those energies' mean size.", "method": "Plane-wave PAW DFT in our DFT code. rev-vdW-DF2 made the structures and vibrations, from starts that learned potentials proposed, and r²SCAN+rVV10, optB88-vdW and RPBE are single points on those structures. optB88-vdW is close kin to rev-vdW-DF2, so their agreement shows little. RPBE has no dispersion, so it binds large fragments too weakly, to the slab and to each other. A star marks what is adsorbed. Energies are electronic, with no zero-point energy unless they say so. PET-MAD ran with D3 dispersion. The slab is Ru100, with its lowest 50 atoms held, in a cell of 1.59 nm² by 27.5 Å, with a dipole correction. Its k-mesh is 2×2 shifted for structures and 3×3 shifted for energies, which are extrapolated from a Gaussian smearing of 0.2 eV. Each energy had a search for lower electronic states. rev-vdW-DF2's also tested for a magnet, and the other methods have spin only where it found one. In a bond or a structure the slab's atoms are marked (s) and the layer's (l), and z is from the slab's highest atom under the layer alone. Atoms count as bonded within 1.22 times the sum of their covalent radii plus 0.1 Å, and hollows of different stacking aren't told apart. Wavenumbers are with the slab held still, so by the reduced mass the stretch of a bond to one of its atoms is too low, by up to about half where that atom is much the lighter. The layer is held still too, so the stretch of a heavy atom's bond to one of its light atoms can be several times too low. The layer's copies are spectators, and whatever the equation names is added to them. Every structure has that same count, which stay whole on the slab but are arranged anew, and its energy is taken against the layer alone, as its own search arranged it, which needn't be the lowest way. What is added can squeeze the spectators into the rest of a small cell, which can cost more than on a wide face at this coverage. Only a metal atom that is added, bare or in a complex, may bond to spectators, and not if one of its ligands is their like. Any other bond to one counts as another species, and so as another step. Whether such a layer would form, or last at a process's temperature, isn't tested here. Each reactant and product is at its lowest found, in a cell of its own with the whole layer. But Ru(PhEt)(chd)* was sought by landing the free molecule, so a lower form may lie behind a barrier. A path may pass through such a form, and the values still count from the given one.", "the_layer_alone_in_rev-vdW-DF2": {"copies_by_their_bonds": {"N to 3 Ru": 12}}, "search": "The learned potential PET-MAD began 18 scans and 40 guesses with the bonds half made, tried tops in 96 further arrangements of the spectators, and refined the lowest. DFT tried 2 of its lowest paths, and a lower one may exist. Moves between sites, of the spectators too, are taken to be faster than the step.", "known_errors": ["Against 15 barriers of small molecules on Ru, Rh, Ir and NiAl, derived from measurements (three are those of functionals that match molecular beams, one of them RPBE), the mean absolute error was 0.41 eV (46% of the mean size) in rev-vdW-DF2, 0.50 (55%) in r²SCAN+rVV10, 0.35 (39%) in optB88-vdW and 0.16 (18%) in RPBE. On average rev-vdW-DF2 put the 7 from the gas 0.56 eV (77%) too low, the 5 splittings on the surface 0.29 eV (31%) too low and the 3 recombinations 0.28 eV (22%) too high. In rev-vdW-DF2, 29 differences between them of over 0.2 eV (0.87 on average) were 58% off, and 86% had the right sign. So rev-vdW-DF2 missed our pass mark (0.2 eV and 25%, with differences under 50% off and 85% right in sign). RPBE met it. Trends between faces are barely tested. No measured case had a halogen, a precursor or a large ligand, or was on Mo or a silicide.", "In all 26 whole reactions that were checked against tabulated enthalpies (of metal halides, carbonyls and RuO₄), all four methods put the way from the gaseous precursor to the film too far uphill, by a mean 1.6 to 1.9 eV a molecule (47% to 57% of the mean size). Their spread doesn't show this error, and how it's shared among the steps is unknown.", "That check is of clean faces. Among spectators only two values were checked, water's binding among O on Ru and CO's barrier to burning among O on Rh (with 0.44 of a layer, against the measured 0.5), and the mean absolute error was 0.18 eV (20% of the mean size) in rev-vdW-DF2, 0.33 (37%) in r²SCAN+rVV10, 0.18 (21%) in optB88-vdW and 0.27 (30%) in RPBE. These are too few for a pass.", "A lower arrangement may exist. A fragment that is no step's reactant has seldom had such a start.", "Of 161 random states and tops on covered faces, a search twice as long from another seed found one lower by over 0.1 eV for 29 (18%), by 1.12 eV at most, and only a higher one for 25. It found one for 1 of the 2 that had none.", "In 14 random cases with no spin in the narrower cells, VASP's r²SCAN+rVV10 gave the saddles' heights over their two ends within 0.008 eV of this program's on average (1.0% of their mean size), and 0.04 eV at worst."], "outcome": "The top is a saddle that was converged on DFT's forces, with a negative curvature along its mode. DFT relaxations from its two sides gave the structures before and after it. Those could stop at 0.05 eV/Å, so either may be a shelf and no true minimum.", "top_above_the_reactants_eV": {"covered": {"rev-vdW-DF2": 0.82, "r²SCAN+rVV10": 0.72, "optB88-vdW": 0.94, "RPBE": 1.41, "range": "0.69 eV, 71% of their mean size (0.22 eV without RPBE)"}, "clean": {"r²SCAN+rVV10": 1.34, "optB88-vdW": 1.04, "RPBE": 0.51}}, "top_above_the_free_molecule_eV": {"covered": {"rev-vdW-DF2": -0.17, "r²SCAN+rVV10": -0.49, "optB88-vdW": -0.28, "RPBE": 1.76, "range": "2.25 eV, 333% of their mean size (0.32 eV without RPBE)", "signs": "differ, but only by RPBE's"}, "clean": {"r²SCAN+rVV10": -1.05, "optB88-vdW": -0.81, "RPBE": 0.9}}, "rise_of_the_top_from_the_clean_face_eV": {"r²SCAN+rVV10": 0.56, "optB88-vdW": 0.53, "RPBE": 0.86, "signs": "agree"}, "rates": {"about": "By transition-state theory, at kT/h over the highest in free energy of the top and the two sides, with no tunnelling, diffusion or count of equivalent paths. Where two fragments meet, a constant is per site, and is to be multiplied by both coverages. The adsorbate's atoms vibrate harmonically on a rigid slab, with imaginary modes and those under 50 cm⁻¹ raised to that, which understates the entropy of what is loosely bound. They leave out the layer's own vibrations and the entropy of its arrangements. The products apart have no energy here, so no rise to them is counted.", "°C": [200, 300, 400], "forward": {"rev-vdW-DF2_zero_point_change_to_the_top_eV": -0.19, "rev-vdW-DF2_prefactor_over_the_top_at_300_°C_per_s": "2.5e+12", "log10_rate_constant_per_s": {"rev-vdW-DF2": [5.7, 6.9, 7.8], "r²SCAN+rVV10": [6.7, 7.7, 8.5], "optB88-vdW": [4.4, 5.9, 6.9], "RPBE": [-0.6, 1.7, 3.4], "range": [7.3, 6.0, 5.1], "range_without_RPBE": [2.3, 1.8, 1.6]}}, "from_the_gas": {"about": "Of an ideal gas that is trapped at every collision, and then either leaves or takes this step, on 15 sites a nm². It assumes a free way to where the path begins, which may be a ready hole in the layer, so the real chance may be orders of magnitude lower.", "collisions_per_site_and_s_at_10_Pa": [4800.0, 4300.0, 4000.0], "log10_chance_per_collision_if_the_way_in_is_free": {"rev-vdW-DF2": [-2.7, -3.1, -3.3], "r²SCAN+rVV10": [-0.1, -0.4, -1.0], "optB88-vdW": [-1.5, -2.1, -2.5], "RPBE": [-23.2, -20.0, -17.8], "range": [23.1, 19.6, 16.8], "range_without_RPBE": [2.6, 2.7, 2.3]}}}, "in_rev-vdW-DF2": {"apart": {"Ru(PhEt)(chd)*": "it lies clear of the slab"}, "along_the_path": {"before": {"eV_against_the_top_on_the_structures_mesh": -0.7, "parting_C29–H30_Å": 1.12, "bonded": "no bond to the slab"}, "top": {"eV_against_the_top_on_the_structures_mesh": 0.0, "parting_C29–H30_Å": 1.63, "bonded": "C to 1 Ru; H to 2 Ru"}, "after": {"eV_against_the_top_on_the_structures_mesh": -0.25, "parting_C29–H30_Å": 2.27, "bonded": "C to 1 Ru; H to 3 Ru"}}, "at_the_top": {"bonds_to_the_slab_Å": {"C29–Ru(s)": [2.42], "H30–Ru(s)": [1.72, 1.94]}, "own_bonds_Å": {"C2–C6": 1.53, "Ru1–C9": 2.28, "C6–C9": 1.51, "Ru1–C10": 2.23, "C9–C10": 1.42, "Ru1–C12": 2.23, "C10–C12": 1.43, "Ru1–C14": 2.22, "C12–C14": 1.42, "Ru1–C16": 2.23, "C14–C16": 1.42, "Ru1–C18": 2.21, "C9–C18": 1.43, "C16–C18": 1.42, "Ru1–C20": 2.15, "Ru1–C22": 2.13, "C20–C22": 1.43, "Ru1–C24": 2.17, "C22–C24": 1.44, "C24–C26": 1.52, "C26–C29": 1.53, "Ru1–C32": 2.21, "C20–C32": 1.44, "C29–C32": 1.49}, "bader_charge_e": -0.18, "bader_charges_e": {"Ru1": 0.62, "C2": 0.02, "C6": 0.07, "C9": -0.06, "C10": -0.1, "C12": -0.09, "C14": -0.08, "C16": -0.09, "C18": -0.08, "C20": -0.1, "C22": -0.12, "C24": -0.11, "C26": 0.06, "C29": -0.11, "C32": -0.13}, "work_function_eV": {"the_layer_alone": 3.21, "with_it": 2.98}, "wavenumbers_cm-1": "691i 30 36 50 59 61 83 88 104 137 148 182 232 244 288 302 328 329 358 387 400 411 430 475 501 510 528 541 567 608 615 634 748 758 783 796 803 818 826 857 863 876 878 889 909 916 951 958 981 994 998 1009 1011 1048 1053 1066 1090 1119 1124 1125 1165 1171 1232 1245 1267 1268 1300 1320 1353 1363 1376 1392 1404 1409 1421 1434 1437 1443 1454 1478 1497 1591 2873 2900 2921 2934 2939 2961 2995 3000 3006 3019 3056 3063 3076 3083 3090 3093 3102", "to_the_nearest_spectators_Å": ["H21–H(l) 2.11", "H28–H(l) 2.21", "H28–H(l) 2.27"], "structure_Å": "Ru1 0.00 0.00 4.95; C2 -3.53 1.75 3.87; H3 -4.13 2.63 3.61; H4 -2.78 1.62 3.07; H5 -4.21 0.89 3.83; C6 -2.88 1.93 5.24; H7 -2.28 2.86 5.25; H8 -3.67 2.08 6.00; C9 -2.00 0.80 5.71; C10 -2.14 -0.53 5.24; H11 -2.88 -0.75 4.46; C12 -1.34 -1.60 5.73; H13 -1.48 -2.62 5.35; C14 -0.35 -1.33 6.70; H15 0.31 -2.13 7.06; C16 -0.16 0.00 7.17; H17 0.63 0.21 7.89; C18 -0.95 1.06 6.65; H19 -0.78 2.08 6.99; C20 0.76 1.20 3.34; H21 0.39 2.20 3.15; C22 1.80 0.94 4.29; H23 2.26 1.74 4.87; C24 2.06 -0.46 4.49; H25 2.71 -0.72 5.33; C26 2.18 -1.37 3.28; H27 2.21 -2.43 3.60; H28 3.13 -1.17 2.75; C29 0.99 -1.15 2.34; H30 1.87 -0.44 1.17; H31 0.37 -2.05 2.25; C32 0.18 0.02 2.76; H33 -0.76 0.18 2.20; Ru(s) 1.15 -1.41 -0.05; Ru(s) 2.46 0.89 -0.11; H(l) -0.13 4.00 2.18; H(l) 3.89 -3.18 2.22; H(l) 5.30 -0.75 2.22"}}, "notes": ["Ru(PhEt)(chd)* is bound differently on the clean face (C to 1 Ru (×4)), so the two faces' values are of unlike states.", "In RPBE the reactant lies above the free molecule at this structure, so barriers and rates from that state mean little there."], "doubts": ["The barrier to getting through the layer from the gas has no estimate here, and may be what limits this step."], "run_times": ["a search for a fragment's layers with the learned potential PET-MAD (162 atoms): 2,599 s on 16 vCPUs (AMD EPYC).", "anneals by molecular dynamics, and relaxations with a learned potential, and not DFT (124 atoms): 93 s on one shared H100.", "relaxations with a learned potential, and not DFT (124 atoms): 1 s on one shared H100.", "rev-vdW-DF2 relaxation of a slab in our DFT code, 4 runs (124 atoms): 105 to 121 s each on 16 vCPUs (AMD EPYC).", "rev-vdW-DF2 single point on a slab in our DFT code, with a search for lower electronic states, 3 runs (124 atoms): 66 to 900 s each on 16 vCPUs (AMD EPYC).", "a search for a fragment's poses with the learned potential PET-MAD (133 atoms): 677 s on 16 vCPUs (AMD EPYC).", "a search for a step's saddles with the learned potential PET-MAD, 2 runs (133 to 157 atoms): 2,397 to 4,257 s each on 16 vCPUs (AMD EPYC, Intel Xeon).", "a search for a fragment's poses among spectators with the learned potential PET-MAD (157 atoms): 668 s on 16 vCPUs (AMD EPYC).", "rev-vdW-DF2 search for a saddle and its ends in our DFT code, with the learned potential PET-MAD choosing the steps (157 atoms): 2,363 s on 16 vCPUs (AMD EPYC).", "r²SCAN+rVV10 single point on a slab in our DFT code, with a search for lower electronic states, 2 runs (124 to 157 atoms): 358 to 574 s each on 16 vCPUs (AMD EPYC).", "optB88-vdW single point on a slab in our DFT code, with a search for lower electronic states, 2 runs (124 to 157 atoms): 111 to 598 s each on 16 vCPUs (AMD EPYC, Intel Xeon).", "RPBE single point on a slab in our DFT code, with a search for lower electronic states, 2 runs (124 to 157 atoms): 78 to 415 s each on 16 vCPUs (AMD EPYC, Intel Xeon).", "a run of our DFT code that needed more memory (157 atoms): 527 s on 16 vCPUs (Intel Xeon).", "rev-vdW-DF2 single point on a slab in our DFT code, with a search for lower electronic states (157 atoms): 1,897 s on 32 vCPUs (Intel Xeon).", "rev-vdW-DF2 force constants of an adsorbate by finite differences in our DFT code, 6 runs (157 atoms): 1,399 to 5,560 s each on 16 vCPUs (AMD EPYC, Intel Xeon)."]}